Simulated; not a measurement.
{"formula": "Ba6Pd2Cu", "space_group": "C2/m", "property": "magnetic moments under pressure", "method": {"name": "r²SCAN+rVV10, from cells of slightly less and more volume with the shape and atoms relaxed, at 0 K", "program": "dft", "known_error": "In our tests of r²SCAN on three strongly magnetic metals, the net moment's fall with pressure was within 12% of the measured one in two of them, but three times too small in YFe₂, and in 29 crystals whose d ln m/d ln V was 1 or more, another meta-GGA found no magnetic order in half, and typically differed by a factor of two in the rest."}, "notes": ["Its molecules, chains or layers are only weakly bound to one another, so the modulus, and any slope per GPa, is rough."], "caution": "The crystal's structure or ground state is in some doubt; see the notes after the results.", "values": {"log_moment_slope_with_log_volume": -1.15, "hydrostatic_bulk_modulus_GPa": 11.9}, "structure": {"cell": {"a": 19.697, "b": 4.612, "c": 9.033, "beta": 101.29}, "sites": [["Ba", "4i", 0.1661, 0, 0.095], ["Ba", "4i", 0.1698, 0, 0.5737], ["Ba", "4i", 0.4955, 0, 0.7522], ["Pd", "4i", 0.3337, 0, 0.6678], ["Cu", "2a", 0, 0, 0]], "relaxed_in": "r²SCAN+rVV10", "starting_structure": "a calculated one from the Alexandria database"}, "ground_state": {"method": "r²SCAN+rVV10", "program": "dft", "energy_above_hull_meV_per_atom": 40, "magnetic_order": "ferromagnetic", "kind_of_order_is_decided_in_this_method": false}, "notes_on_the_results": {"notes": ["With 2% less and more volume (steps of 0.02 in ln V), and the shape and atoms relaxed, in the same magnetic order, the pressure changes by +0.25 and −0.23 GPa, which is a bulk modulus of 11.9 GPa. Each 1% of volume changes a by 0.41%, b by 0.18% and c by 0.50%, and the angles too.", "The integral of the spin density's size, which is 0.17 μB per atom, changes by +2.02% when squeezed and by −2.60% when stretched, so d ln m/d ln V is −1.15. The net moment changes by +0.024 and −0.030 μB per formula unit.", "The remaining notes are on the crystal's structure and ground state.", "The magnetic order is undecided, since no order with opposed spins was tried. DFT often gives a metal weak moments that the real one lacks, so this one's may not be real."]}, "run_times": {"this_property": ["r²SCAN+rVV10 relaxation in a fixed cell, 9 runs (9 atoms, 240 k-points, spin-polarised): from 92 s (1 step) to 2.7 min (3 steps) on 16 vCPUs (Intel Xeon), summing to 18 min."]}}